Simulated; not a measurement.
{"series": "Reduction of Mo(IV) with only water's ligands, at a net charge of q, to Mo(III), with no proton", "what_changes": "the net charge q, by protons", "about": "These values are gathered from the members' own records, and the series may have further members that aren't given here. A pair of members is compared in the methods that have both. The methods disagree on it if two put it in opposite orders, each by more than any stated margin, and it's otherwise too close to tell if one is within that margin. Signs are counted likewise. A percentage is null where the mean size is within the margin. Agreement between methods doesn't show that they're right.", "quantities": [{"quantity": "standard potential against the hydrogen electrode, in V, with 12 outer waters", "methods_and_checks": ["Single points in def2-TZVPD and SMD water, with any CCSD(T) in a local approximation (DLPNO) and near its basis limit, on B3LYP-D4's structures and vibrations of the lowest forms that a learned potential proposed, at 25 °C. Any CCSD(T) has ωB97M-V's outer waters. All methods share their arrangements, which scatter by about 6 kJ/mol a solute, so small differences between members may be chance. Against 76 potentials that were measured, or follow from measured constants, ωB97M-V's values with 12 outer waters were 0.20 V off on average (34% of their mean size), with a mean error of +0.12. The other methods' average misses were: PBE0-D3(BJ) 0.19, r²SCAN-D4 0.31, CCSD(T) 0.08 (on 12). Between like-charged cases that differ only in the ion or the ligand, the 104 changes were off by 35% of their measured mean size, and 96% of the 83 of 0.2 V or more had the right sign. Within one oxidation state, the 46 changes were off by 14% of their measured mean size, and 100% of the 35 of 0.2 V or more had the right sign. The check of ωB97M-V, whose marks were 0.3 V, 50% and 85%, was passed."], "members": [{"member": "q = +2", "note": "[MoO(H₂O)₅]²⁺ + e⁻ ⇌ [Mo(OH)₂(H₂O)₄]⁺. Its record lists a doubt.", "ωB97M-V": -0.09, "PBE0-D3(BJ)": 0.2, "r²SCAN-D4": 0.11}, {"member": "q = +1", "note": "[Mo(OH)₃(H₂O)₃]⁺ + e⁻ ⇌ [Mo(OH)₃(H₂O)₃].", "ωB97M-V": -0.4, "PBE0-D3(BJ)": -0.42, "r²SCAN-D4": -0.66}], "agreement": {"margin": 0.05, "all methods": {"on_each_member's_sign": {"agree": 1, "disagree": 1}, "on_each_pair's_order": {"agree": 1, "disagree": 0}}, "PBE0-D3(BJ) against ωB97M-V": {"on_each_member's_sign": {"agree": 1, "disagree": 1}, "on_each_pair's_order": {"agree": 1, "disagree": 0}, "mean_difference": 0.135, "mean_absolute_difference_as_percent_of_the_mean_size": 63.3, "mean_absolute_difference_in_changes_between_members_as_percent_of_their_mean_size": 100.0}, "r²SCAN-D4 against ωB97M-V": {"on_each_member's_sign": {"agree": 1, "disagree": 1}, "on_each_pair's_order": {"agree": 1, "disagree": 0}, "mean_difference": -0.03, "mean_absolute_difference_as_percent_of_the_mean_size": 93.9, "mean_absolute_difference_in_changes_between_members_as_percent_of_their_mean_size": 148.4}}}, {"quantity": "standard potential against the hydrogen electrode, in V, with no outer waters", "methods_and_checks": ["Single points in def2-TZVPD and SMD water, with any CCSD(T) in a local approximation (DLPNO) and near its basis limit, on B3LYP-D4's structures and vibrations of the lowest forms that a learned potential proposed, at 25 °C. Each species' form was chosen by ωB97M-V, allowing for outer waters, and so needn't be its lowest without them, or in another method. Against 76 potentials that were measured, or follow from measured constants, ωB97M-V's values with no outer waters were 0.47 V off on average (83% of their mean size), with a mean error of +0.43. The other methods' average misses were: PBE0-D3(BJ) 0.36, r²SCAN-D4 0.27, LC-ωPBE-D3(BJ) 0.44, CCSD(T) 0.29 (on 12). Between like-charged cases that differ only in the ion or the ligand, the 104 changes were off by 29% of their measured mean size, and 99% of the 83 of 0.2 V or more had the right sign. Within one oxidation state, the 46 changes were off by 18% of their measured mean size, and 100% of the 35 of 0.2 V or more had the right sign. The check of ωB97M-V, whose marks were 0.3 V, 50% and 85%, was missed."], "members": [{"member": "q = +2", "note": "[MoO(H₂O)₅]²⁺ + e⁻ ⇌ [Mo(OH)₂(H₂O)₄]⁺. Its record lists a doubt.", "ωB97M-V": -0.1, "PBE0-D3(BJ)": -0.12, "r²SCAN-D4": -0.15, "LC-ωPBE-D3(BJ)": -0.02}, {"member": "q = +1", "note": "[Mo(OH)₃(H₂O)₃]⁺ + e⁻ ⇌ [Mo(OH)₃(H₂O)₃].", "ωB97M-V": -0.5, "PBE0-D3(BJ)": -0.75, "r²SCAN-D4": -0.96, "LC-ωPBE-D3(BJ)": -0.62}], "agreement": {"margin": 0.05, "all methods": {"on_each_member's_sign": {"agree": 1, "disagree": 0, "too_close_to_tell": 1}, "on_each_pair's_order": {"agree": 1, "disagree": 0}}, "PBE0-D3(BJ) against ωB97M-V": {"on_each_member's_sign": {"agree": 2, "disagree": 0}, "on_each_pair's_order": {"agree": 1, "disagree": 0}, "mean_difference": -0.135, "mean_absolute_difference_as_percent_of_the_mean_size": 45.0, "mean_absolute_difference_in_changes_between_members_as_percent_of_their_mean_size": 57.5}, "r²SCAN-D4 against ωB97M-V": {"on_each_member's_sign": {"agree": 2, "disagree": 0}, "on_each_pair's_order": {"agree": 1, "disagree": 0}, "mean_difference": -0.255, "mean_absolute_difference_as_percent_of_the_mean_size": 85.0, "mean_absolute_difference_in_changes_between_members_as_percent_of_their_mean_size": 102.5}, "LC-ωPBE-D3(BJ) against ωB97M-V": {"on_each_member's_sign": {"agree": 1, "disagree": 0, "too_close_to_tell": 1}, "on_each_pair's_order": {"agree": 1, "disagree": 0}, "mean_difference": -0.02, "mean_absolute_difference_as_percent_of_the_mean_size": 33.3, "mean_absolute_difference_in_changes_between_members_as_percent_of_their_mean_size": 50.0}}}]}